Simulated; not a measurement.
{"formula": "Cs2NaBi", "space_group": "Cmcm", "property": "refractive index and optical absorption", "method": {"name": "r²SCAN with spin–orbit coupling, by independent particles, with the shift that would give HSE06's gap without the coupling, and without excitons, local fields or phonons", "program": "dft", "known_error": "In our tests it missed 15 measured gaps of compounds of Tl, Pb or Bi by 0.4 eV on average, mostly too low, and eight refractive indices were 4% too high."}, "notes": ["Each transition is smeared by 0.1 eV, which limits how well an onset is placed.", "The remaining notes are on the crystal's structure and ground state.", "The ground state's two gaps alone don't show whether spin–orbit coupling has inverted the bands.", "Without spin–orbit coupling, the gap in r²SCAN+rVV10 of a compound of Pb, Bi or Po can be far wider than the real one, as it is in PbTe and Bi₂Te₃.", "With spin–orbit coupling a gap in r²SCAN+rVV10 is usually too narrow, unless the bands are inverted, so it needn't be nearer the real one than the gap without."], "caution": "The crystal's structure or ground state is in some doubt; see the notes after the results.", "structure": {"cell": {"a": 11.753, "b": 9.691, "c": 6.888}, "sites": [["Cs", "8g", 0.1682, 0.3694, 0.25], ["Na", "4a", 0, 0, 0], ["Bi", "4c", 0, 0.7377, 0.25]], "relaxed_in": "r²SCAN+rVV10", "starting_structure": "a calculated one from the Alexandria database"}, "values": {"refractive_index_at_long_wavelengths": 2.99, "electronic_permittivity": 8.96, "refractive_index_at_589_nm": 2.55, "refractive_index_at_589_nm_by_polarisation": {"along a": 2.6, "along b": 2.67, "along c": 2.5}, "birefringence_at_long_wavelengths": 0.269, "birefringence_at_589_nm": 0.174, "abbe_number": null, "onset_of_direct_absorption_at_1_per_μm_eV": 0.55, "onset_above_band_gap_eV": 0.19, "onset_of_direct_absorption_at_10_per_μm_eV": 1.44, "direct_absorption_at_589_nm_per_μm": 35, "efficiency_of_an_ideal_solar_cell_0.5_μm_thick_by_direct_absorption_percent": 7.2}, "ground_state": {"method": "r²SCAN+rVV10", "program": "dft", "energy_above_hull_meV_per_atom": 14, "magnetic_order": "none"}, "notes_on_the_results": {"notes": ["Every transition is moved up by 0.06 eV, which without the coupling would make the least direct gap 0.82 eV, as in HSE06. The coupling narrows r²SCAN's least direct gap by 0.35 eV, to 0.41 eV, which the shift makes 0.47 eV. It narrows r²SCAN's band gap by 0.31 eV, and the same change turns the 0.67 eV in HSE06 into 0.36 eV.", "The polarisations' onsets lie close together: their spread, from where one reaches 1 per μm to where all do, is 0.02 eV.", "Up to 7 eV, the mean ε₂, smoothed by 0.1 eV, has peaks of 11 at 1.8 eV and 5.7 at 3.5 eV.", "Light of 589 nm lies above the direct gap, so the index there is the real part of a complex one, which we haven't tested and which can change fast with the wavelength. The mean index doesn't rise from 656 nm to 486, where it is 2.84 and 1.91, so it has no Abbe number.", "Sunlight (AM1.5G) offers 67.5 mA/cm² above the band gap of 0.36 eV, of which a film 500 nm thick on a mirror, with no reflection at its front, absorbs 64.2 by direct transitions. With only the radiative loss of a perfect absorber with that gap, a film's efficiency would be 7.2%.", "Without the coupling, by the same functional and shift, absorption would reach 1 per μm at 0.86 eV, which is 0.19 eV above its band gap of 0.67 eV; at 589 nm the absorption would be 45 per μm and the index 3.43; a film's efficiency would be 18.7%.", "The remaining notes are on the crystal's structure and ground state.", "The crystal lies 14 meV per atom above another structure of this formula, one from OQMD in space group P6_3/mmc."]}, "run_times": {"this_property": ["r²SCAN single point, 2 runs (8 atoms): 11 s (24 k-points) and 16 s (96 k-points) on 4 vCPUs (Intel Xeon).", "r²SCAN single point with band energies (8 atoms, 72 k-points, bands at 71 k-points): 10 s on 16 vCPUs (Intel Xeon).", "r²SCAN single point with band energies, 2 runs (8 atoms, 72 k-points, bands at 15 k-points): 18 to 23 s each on 4 vCPUs (Intel Xeon).", "HSE06 single point with band energies (8 atoms, 36 k-points, bands at 5 k-points): 20 s on 16 vCPUs (Intel Xeon).", "r²SCAN+SOC single point with band energies (8 atoms, 36 k-points, with a search for the band edges over many further k-points): 14 s on 16 vCPUs (Intel Xeon).", "r²SCAN+SOC ground state and band symmetries (8 atoms, 4×4×4 k-mesh): 64 s on 16 vCPUs (Intel Xeon).", "r²SCAN+SOC single point with independent-particle optics (8 atoms, 75 k-points, 2,025-point k-mesh for the optics, 212 bands): 9.3 min on 16 vCPUs (Intel Xeon).", "r²SCAN single point with independent-particle optics (8 atoms, 75 k-points, 2,025-point k-mesh for the optics, 106 bands): 85 s on 16 vCPUs (Intel Xeon).", "r²SCAN single point with independent-particle optics (8 atoms, 105 k-points, 106 bands, k·p interpolation between the k-points): 79 s on 4 vCPUs (Intel Xeon).", "Together these used 3.5 vCPU-hours."]}}